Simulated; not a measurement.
{"material": "amorphous Nb₀.₉Mg₀.₁O₁.₄₃N₀.₆₁ on GaN", "family": "amorphous insulators on GaN and silicon carbide", "design": {"channel": "GaN", "host": "Nb", "guest": "Mg", "share": 0.1, "nitrogen": 0.3}, "what": "one cell of amorphous Nb₀.₉Mg₀.₁O₁.₄₃N₀.₆₁", "formula": "Mg3Nb31N21O49", "method": "Quenched from the melt with the learned potential PET-MAD, which also gave the vibrations, and relaxed with its cell in r²SCAN (our DFT code). The gap with vibrations is from one snapshot, so its difference from the gap at rest is noisy. A gap is at Γ. It passes over one filled level for every 20 anions, and up to as many empty ones that are spread over fewer than ten atoms. The optical permittivity is from r²SCAN in VASP.", "check_against_measurements": {"summary": "Barriers for holes were compared with 18 photoemission values from three groups, mostly of simple oxides on GaN. A change of insulator within one group's values was 0.63 eV off, against 1.03 eV for predicting no change, but among the metal oxides alone it was hardly better than predicting no change. Barriers for electrons failed the same check (1.6 eV off, no better than no change), and oxynitrides, the interface's own dipole and the other properties are unchecked.", "properties": {"barrier for holes": {"bar": "missed, with an error in a change of 0.63 eV, where 0.5 was allowed and predicting no change gives 1.03", "least_change_taken_as_resolved": "0.65 eV"}}, "failed": {"barrier for electrons": "an error in a change of 1.63 eV, against a bar of 0.50 and 1.60 for predicting no change"}}, "known_limit": "Against 12 measured cases on GaN and SiC, ten of this method's conduction edges were within about 0.8 eV, as often high as low. MgO's was about 3 eV too low, and that of an oxide of Al and Ti 1.5 eV too high. So a change in the barrier for electrons between insulators was no better than predicting none.", "caveats": ["By our own rule, a cell is partly crystallised if its cations' strongest Bragg peak is over half a perfect crystal's. Glassy ones have 0.15 to 0.4 of it, and some lie between.", "The hybrid's gaps of these glasses can miss those of real films by about 2 eV either way. Silica's is 9.9 eV against a measured 8.9 (Afanas'ev and Stesmans, 2000), and MgO's barriers on GaN are 2.3 eV for holes and 0.1 for electrons, against a measured 1.2 and 2.8 (Supardan and colleagues, 2019)."], "quench_ps": 14.1, "partly_crystallised": false, "gap_ev": {"r2scan": 2.539, "hse06": 3.325, "dielectric_dependent_pbe0": 3.713, "dielectric_dependent_pbe0_with_vibrations": 3.331}, "cations": {"Mg": {"anions_around": 4.333, "median_bond_angstrom": 1.984}, "Nb": {"anions_around": 5.065, "median_bond_angstrom": 1.963}}, "largest_force_left_ev_angstrom": 0.043, "structure_from_learned_potential": {"lattice_angstrom": [[11.853, 0.0, 0.0], [0.0, 11.853, 0.0], [0.0, 0.0, 11.853]], "sites_fractional": [["Nb", 0.5747, 0.5884, 0.3437], ["O", 0.696, 0.501, 0.7508], ["O", 0.185, 0.3386, 0.0864], ["Nb", 0.0287, 0.9198, 0.1735], ["O", 0.8977, 0.5264, 0.966], ["N", 0.7502, 0.2576, 0.8338], ["N", 0.6622, 0.7531, 0.7422], ["O", 0.6806, 0.2534, 0.3548], ["N", 0.9496, 0.9425, 0.2995], ["O", 0.6711, 0.0099, 0.7005], ["O", 0.2938, 0.5104, 0.9908], ["O", 0.7177, 0.358, 0.0813], ["O", 0.6258, 0.8753, 0.0846], ["N", 0.6527, 0.1399, 0.1596], ["Nb", 0.4515, 0.9671, 0.4789], ["Mg", 0.8353, 0.3492, 0.9653], ["O", 0.7368, 0.0302, 0.9448], ["O", 0.1873, 0.3398, 0.8471], ["Nb", 0.3122, 0.0439, 0.2107], ["Nb", 0.9216, 0.5618, 0.799], ["O", 0.9735, 0.2702, 0.9971], ["Nb", 0.944, 0.3724, 0.5808], ["Nb", 0.0765, 0.1942, 0.0781], ["O", 0.9928, 0.7662, 0.1173], ["N", 0.4096, 0.2749, 0.469], ["O", 0.8985, 0.5083, 0.4971], ["O", 0.1862, 0.7069, 0.3651], ["Nb", 0.1835, 0.5826, 0.6618], ["N", 0.2942, 0.184, 0.2786], ["O", 0.9815, 0.7776, 0.4665], ["O", 0.8645, 0.6053, 0.2406], ["O", 0.0084, 0.0426, 0.0726], ["Nb", 0.5874, 0.6113, 0.7769], ["Nb", 0.1728, 0.3085, 0.6982], ["N", 0.5892, 0.2426, 0.6497], ["Nb", 0.6387, 0.3002, 0.1991], ["N", 0.1211, 0.4426, 0.6197], ["N", 0.5345, 0.8384, 0.5415], ["Nb", 0.1946, 0.4829, 0.1339], ["Nb", 0.4218, 0.2207, 0.6101], ["O", 0.8705, 0.6607, 0.6969], ["Mg", 0.854, 0.6821, 0.5339], ["Nb", 0.4052, 0.7327, 0.5825], ["Nb", 0.3558, 0.4158, 0.8656], ["Nb", 0.7042, 0.1693, 0.4813], ["O", 0.1459, 0.9707, 0.7228], ["Nb", 0.6733, 0.1111, 0.8303], ["N", 0.6614, 0.4595, 0.2882], ["N", 0.4318, 0.037, 0.0952], ["Nb", 0.9186, 0.9494, 0.4649], ["Nb", 0.6442, 0.7228, 0.0649], ["Nb", 0.0951, 0.0638, 0.6181], ["Nb", 0.7127, 0.3374, 0.7025], ["N", 0.2234, 0.4281, 0.302], ["O", 0.3977, 0.9726, 0.3272], ["O", 0.435, 0.6896, 0.3853], ["O", 0.0456, 0.3078, 0.4592], ["N", 0.7015, 0.6212, 0.4329], ["N", 0.0754, 0.614, 0.8016], ["O", 0.3855, 0.2847, 0.9491], ["O", 0.1054, 0.5986, 0.0389], ["O", 0.4946, 0.4774, 0.848], ["N", 0.2871, 0.5618, 0.7793], ["O", 0.2366, 0.1767, 0.6216], ["N", 0.9069, 0.4188, 0.7319], ["N", 0.0488, 0.2173, 0.2323], ["O", 0.2298, 0.1185, 0.0558], ["Nb", 0.3619, 0.3213, 0.3203], ["N", 0.8041, 0.2878, 0.5713], ["O", 0.5787, 0.0586, 0.4606], ["O", 0.2316, 0.7819, 0.9127], ["O", 0.4794, 0.3213, 0.2039], ["O", 0.3703, 0.7899, 0.7167], ["O", 0.7945, 0.693, 0.0515], ["O", 0.8881, 0.3758, 0.3099], ["O", 0.3303, 0.0378, 0.848], ["O", 0.5018, 0.61, 0.6458], ["O", 0.7957, 0.8464, 0.539], ["O", 0.0355, 0.2285, 0.6698], ["O", 0.1839, 0.9414, 0.2116], ["O", 0.4379, 0.4841, 0.3642], ["O", 0.3541, 0.3354, 0.7106], ["Nb", 0.1393, 0.8093, 0.4822], ["Nb", 0.6016, 0.0397, 0.0584], ["O", 0.3025, 0.6047, 0.1931], ["N", 0.813, 0.0716, 0.4405], ["O", 0.1404, 0.7412, 0.6225], ["N", 0.5423, 0.1196, 0.9182], ["Nb", 0.6688, 0.8639, 0.6346], ["O", 0.2961, 0.6087, 0.5367], ["Nb", 0.3703, 0.1223, 0.9649], ["Nb", 0.9431, 0.6172, 0.1012], ["Nb", 0.8032, 0.5077, 0.3494], ["Mg", 0.2691, 0.8949, 0.7977], ["N", 0.0984, 0.9708, 0.4801], ["O", 0.0377, 0.4894, 0.1901], ["O", 0.5883, 0.6643, 0.1992], ["O", 0.5707, 0.6678, 0.9369], ["Nb", 0.3079, 0.5966, 0.3479], ["O", 0.9411, 0.0272, 0.6161], ["O", 0.3135, 0.8525, 0.505], ["Nb", 0.2006, 0.6345, 0.9062], ["Nb", 0.0487, 0.3503, 0.3087], ["O", 0.4106, 0.0556, 0.6027]]}, "structure_after_r2scan": {"lattice_angstrom": [[11.71, -0.283, -0.167], [-0.283, 11.726, -0.158], [-0.167, -0.158, 12.064]], "sites_fractional": [["Nb", 0.5725, 0.5943, 0.3365], ["O", 0.7079, 0.5137, 0.7702], ["O", 0.2018, 0.3346, 0.0948], ["Nb", 0.0333, 0.9095, 0.1666], ["O", 0.8958, 0.5178, 0.9641], ["N", 0.7553, 0.2651, 0.8375], ["N", 0.6706, 0.7597, 0.7372], ["O", 0.6786, 0.2613, 0.3576], ["N", 0.9546, 0.9231, 0.2905], ["O", 0.6753, 0.0166, 0.711], ["O", 0.2974, 0.5154, 0.9919], ["O", 0.721, 0.3522, 0.0847], ["O", 0.6482, 0.8771, 0.0897], ["N", 0.659, 0.1367, 0.1699], ["Nb", 0.4494, 0.9641, 0.4801], ["Mg", 0.842, 0.3443, 0.9757], ["O", 0.7458, 0.0397, 0.9554], ["O", 0.1785, 0.3485, 0.8485], ["Nb", 0.3202, 0.0358, 0.2084], ["Nb", 0.907, 0.5665, 0.7941], ["O", 0.9817, 0.2629, 0.0001], ["Nb", 0.9365, 0.3696, 0.572], ["Nb", 0.0835, 0.1902, 0.0825], ["O", 0.9932, 0.7592, 0.097], ["N", 0.4086, 0.2795, 0.4694], ["O", 0.8889, 0.5039, 0.4947], ["O", 0.1799, 0.6979, 0.3661], ["Nb", 0.1754, 0.5892, 0.669], ["N", 0.2953, 0.1744, 0.2776], ["O", 0.9768, 0.7725, 0.4606], ["O", 0.8765, 0.6063, 0.2395], ["O", 0.0129, 0.0357, 0.0755], ["Nb", 0.5924, 0.6215, 0.781], ["Nb", 0.1651, 0.3159, 0.7007], ["N", 0.5726, 0.267, 0.6686], ["Nb", 0.6402, 0.2996, 0.201], ["N", 0.1132, 0.4451, 0.6202], ["N", 0.5345, 0.84, 0.5481], ["Nb", 0.1984, 0.4846, 0.1326], ["Nb", 0.4136, 0.231, 0.6114], ["O", 0.8753, 0.6651, 0.6879], ["Mg", 0.848, 0.6858, 0.5313], ["Nb", 0.4082, 0.7255, 0.5854], ["Nb", 0.3552, 0.4181, 0.8687], ["Nb", 0.7196, 0.1613, 0.4646], ["O", 0.1339, 0.9745, 0.7255], ["Nb", 0.6783, 0.1145, 0.8435], ["N", 0.6578, 0.4667, 0.2789], ["N", 0.4369, 0.0293, 0.0932], ["Nb", 0.9189, 0.9467, 0.4522], ["Nb", 0.6424, 0.7223, 0.0676], ["Nb", 0.091, 0.0643, 0.618], ["Nb", 0.7134, 0.3438, 0.7113], ["N", 0.2215, 0.4266, 0.3112], ["O", 0.4114, 0.9745, 0.3278], ["O", 0.4371, 0.6839, 0.4001], ["O", 0.0351, 0.3068, 0.4565], ["N", 0.7059, 0.6289, 0.4228], ["N", 0.0704, 0.6131, 0.8048], ["O", 0.3826, 0.2834, 0.9414], ["O", 0.1074, 0.5893, 0.0378], ["O", 0.4955, 0.4837, 0.8491], ["N", 0.2849, 0.5681, 0.7816], ["O", 0.2293, 0.1814, 0.6231], ["N", 0.9053, 0.4259, 0.721], ["N", 0.0473, 0.2179, 0.2315], ["O", 0.2362, 0.1129, 0.0574], ["Nb", 0.3631, 0.3189, 0.3219], ["N", 0.7955, 0.2767, 0.5778], ["O", 0.5972, 0.0492, 0.4794], ["O", 0.2333, 0.7847, 0.9134], ["O", 0.4789, 0.3124, 0.2063], ["O", 0.3623, 0.7919, 0.7099], ["O", 0.7856, 0.6733, 0.0562], ["O", 0.8828, 0.3787, 0.3032], ["O", 0.3295, 0.0333, 0.8486], ["O", 0.501, 0.6083, 0.6502], ["O", 0.792, 0.8511, 0.5308], ["O", 0.0287, 0.2259, 0.6686], ["O", 0.1908, 0.928, 0.2098], ["O", 0.4386, 0.4829, 0.3578], ["O", 0.3439, 0.3462, 0.7113], ["Nb", 0.1368, 0.8064, 0.4804], ["Nb", 0.6074, 0.0369, 0.0644], ["O", 0.302, 0.6041, 0.2021], ["N", 0.8299, 0.0737, 0.4103], ["O", 0.1369, 0.7459, 0.6214], ["N", 0.5461, 0.122, 0.9269], ["Nb", 0.6749, 0.8744, 0.6332], ["O", 0.2874, 0.6063, 0.5362], ["Nb", 0.3754, 0.1186, 0.966], ["Nb", 0.9441, 0.6064, 0.0976], ["Nb", 0.8025, 0.5132, 0.3434], ["Mg", 0.2578, 0.8903, 0.7911], ["N", 0.0994, 0.9689, 0.4803], ["O", 0.0398, 0.4829, 0.1858], ["O", 0.5724, 0.6707, 0.1957], ["O", 0.5665, 0.6846, 0.9319], ["Nb", 0.2993, 0.5888, 0.3577], ["O", 0.9334, 0.027, 0.6017], ["O", 0.315, 0.8519, 0.5015], ["Nb", 0.2006, 0.6341, 0.9083], ["Nb", 0.0444, 0.3515, 0.3088], ["O", 0.407, 0.0647, 0.5918]]}, "run_times": ["r²SCAN and HSE06 on the channel's crystal in our DFT code (4 atoms): 11 s on 16 vCPUs (Intel Xeon).", "melt, quench and vibrations of the glass with PET-MAD, 6 runs (104 atoms): 1,866 to 2,511 s each on 4 vCPUs (AMD EPYC).", "r²SCAN relaxation of the glass in our DFT code, 6 runs (104 atoms): 157 to 691 s each on 16 vCPUs (AMD EPYC, Intel Xeon).", "levels of the glass in our DFT code, once with HSE06 and twice with dielectric-dependent PBE0, 6 runs (104 atoms): 271 to 419 s each on 16 vCPUs (AMD EPYC, Intel Xeon).", "melt and quench of the insulator on the channel with PET-MAD, 10 runs (288 atoms): 889 to 1,727 s each on 16 vCPUs (AMD EPYC, Intel Xeon).", "r²SCAN relaxation of the stack in our DFT code, 10 runs (378 atoms): 453 to 1,367 s each on 16 vCPUs (AMD EPYC, Intel Xeon)."]}